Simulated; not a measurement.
{"reaction": "Mo(NtBu)2(OtBu)2 → Mo(NtBu)2(OH)(OtBu) + Me2C=CH2", "what": "Loss of an alkene from OtBu in bis(tert-butoxo)bis(tert-butylimido)molybdenum, in the gas", "ligands": {"NtBu": "tert-butylimido", "OtBu": "tert-butoxo", "OH": "hydroxo"}, "about": "Each species is calculated as one uncharged molecule in vacuum, in its lowest form found, whatever its form in a real solid, liquid or vapour. Molecules are chosen to fill series, and some have never been made.", "series": ["Loss of an alkene from X in Mo(NtBu)2X2, in the gas"], "method": {"program": "The DFT code, in Gaussian basis sets, with all electrons and scalar relativity (X2C).", "structures": "Shapes, conformers and spins were searched with the learned potential OrbMol-v2. The lowest few of each spin were then relaxed in PBE0-D3(BJ), which also gave the harmonic vibrations. That used x2c-TZVPPall on C and H, and the energies' basis on other atoms.", "energies": "Single points on those structures, each with a search for lower electronic states, in x2c-TZVPPall (quadruple zeta from K on) with added diffuse functions, and with no counterpoise correction. Open shells are unrestricted, and so is a singlet where that lowers it. Each species has the spin that is lowest in ωB97M-V, which is the main method. ωB97M(2) is a double hybrid.", "thermal_terms": "An ideal gas at 1 bar, of rigid rotors with PBE0-D3(BJ)'s unscaled harmonic vibrations. The entropy of modes under about 100 cm⁻¹ is damped by Grimme's formula. Only one conformer counts, so entropies and free energies of floppy molecules are rough. All the methods share these terms, and the spin–orbit shift.", "charges_and_bond_orders": "Intrinsic charges and spin populations come from the DFT code's own form of intrinsic atomic orbitals, and bond orders are Wiberg–Mayer indices in similar orbitals.", "spin_orbit_coupling": "Its shift is that of self-consistent two-component PBE0, in a triple-zeta basis with spin–orbit core potentials on heavy atoms. A light degenerate radical has its first-order lowering instead, and a free F, Cl or Br atom has its hydride's shift plus that lowering (an atom's from the DFT code's built-in PBE atom)."}, "check_against_measurements": "This kind of step is unchecked, as the check had no such case. On 16 measured enthalpies of reductive elimination (of H2, CH4, SiH4 or a halogen, mostly from groups 13 and 14), ωB97M-V is off by a mean of 11 kJ/mol (3.7%), and passes the marks that were set beforehand.", "check_of_the_search": "Of 139 random reactions that were searched again, with 2.5 times the effort and other random starts, 0 of 263 species and 2 of 32 saddles came out over 4 kJ/mol lower. The largest fall in a barrier was 41 kJ/mol (13%). The reaction enthalpies moved by a mean of 0.1 kJ/mol (0.04%). That leaves out 1 whose repeat hadn't ended.", "products_less_reactants": {"enthalpy_at_298_K_kJ_per_mol": {"ωB97M-V": 75.7, "PBE0-D3(BJ)": 81.8, "r²SCAN-D4": 77.9, "ωB97M(2)": 80.2}, "agreement": "The 4 values agree on its sign. They span 6 kJ/mol, or 8% of ωB97M-V's.", "its_parts_kJ_per_mol": {"ωB97M-V electronic energy": 85.3, "spin–orbit shift": 0.0, "PBE0-D3(BJ) zero-point energy": -11.3, "heating to 298 K": 1.8}, "PBE0-D3(BJ)_entropy_at_298_K_J_per_mol_K": 200, "ωB97M-V_Gibbs_energy_at_1_bar_kJ_per_mol": {"298 K": 16, "500 K": -27, "700 K": -70}, "D3(BJ)_dispersion's_part_of_PBE0's_value_kJ_per_mol": 25.8}, "barrier": {"path": "One step, in the reactant's spin, in which a hydrogen moves from the alkyl group's second carbon to the ligand's donor atom, whose bond to that group breaks. No other mechanism was searched, and one may be faster.", "search": "It's the lowest found in 48 tries with the learned potential OrbMol-v2, refined in ωB97M-V. Only the potential's own saddle, which lies close by, was followed downhill to both sides.", "check_against_measurements": "This kind of step is unchecked, as the check had no such case. A check on 9 measured activation energies (of β-hydride elimination from alkyls of B, Al and Ga, and of the decay of SiH4, Si2H6 and GeH4) missed its marks, as only 5 gave a saddle in PBE0. With ωB97M-V added for such saddles, 9 of the same cases give one, and ωB97M-V is off by a mean of 10 kJ/mol (6.3%), and most on Si2H6, whose saddle lies under its products. Its changes between like molecules are 83% off, and too few are clear for a verdict.", "notes": ["PBE0-D3(BJ) gave no saddle here that could be followed down to both sides, so for this barrier the structures and vibrations of the saddle and the reactants are ωB97M-V's."], "from_the_separate_reactants_to_the_saddle_without_tunnelling": {"enthalpy_at_298_K_kJ_per_mol": {"ωB97M-V": 228.5, "PBE0-D3(BJ)": 219.8, "r²SCAN-D4": 200.9, "ωB97M(2)": 232.1}, "agreement": "The 4 values agree on its sign. They span 31 kJ/mol, or 14% of ωB97M-V's.", "its_parts_kJ_per_mol": {"ωB97M-V electronic energy": 248.1, "spin–orbit shift": 0.0, "ωB97M-V zero-point energy": -20.7, "heating to 298 K": 1.2}, "ωB97M-V_entropy_at_298_K_J_per_mol_K": 19, "ωB97M-V_Gibbs_energy_at_1_bar_kJ_per_mol": {"298 K": 223, "500 K": 219, "700 K": 216}, "D3(BJ)_dispersion's_part_of_PBE0's_value_kJ_per_mol": -1.1}, "saddle_in_ωB97M-V_with_PBE0's_charges_and_orders": {"imaginary_wavenumber_cm⁻¹": 1003, "breaking": [{"bond": "C–H", "length_Å": 1.205, "order": 0.57}, {"bond": "O–C", "length_Å": 2.472, "order": 0.1}], "forming": [{"bond": "O–H", "length_Å": 1.544, "order": 0.18}], "moving_hydrogen's_intrinsic_charge_e": 0.33, "centre's_intrinsic_charge_e": 1.55, "atoms_Å": "Mo 0.000 0.000 0.000; C -1.515 2.145 2.868; C -0.076 1.713 2.569; C 0.617 1.299 3.870; C 0.686 2.878 1.933; N -0.087 0.569 1.680; H -2.060 1.335 3.357; H -2.029 2.403 1.941; H -1.535 3.013 3.530; H 0.655 2.131 4.576; H 1.635 0.969 3.661; H 0.082 0.471 4.338; H 0.702 3.745 2.598; H 1.714 2.581 1.722; H 0.218 3.163 0.991; C -1.565 1.594 -3.182; C -1.000 2.284 -1.938; C 0.052 3.320 -2.341; C -2.132 2.963 -1.163; N -0.388 1.292 -1.092; H -0.766 1.100 -3.735; H -2.292 0.836 -2.890; H -2.050 2.316 -3.841; H -0.388 4.085 -2.983; H 0.868 2.842 -2.884; H 0.467 3.804 -1.456; H -1.741 3.464 -0.277; H -2.633 3.703 -1.788; H -2.864 2.220 -0.844; C 3.993 -1.159 -0.942; C 2.841 -0.193 -1.194; C 3.249 1.231 -0.830; C 2.391 -0.269 -2.649; O 1.779 -0.604 -0.342; H 4.289 -1.119 0.106; H 4.856 -0.907 -1.561; H 3.682 -2.178 -1.173; H 3.553 1.274 0.216; H 4.082 1.569 -1.450; H 2.407 1.909 -0.976; H 1.545 0.400 -2.813; H 2.080 -1.285 -2.891; H 3.200 0.019 -3.322; C -3.637 -0.814 1.365; C -2.800 -2.010 1.607; C -1.848 -1.956 2.720; C -2.915 -3.135 0.766; O -1.174 -1.340 -0.129; H -3.080 0.096 1.579; H -4.025 -0.795 0.351; H -4.481 -0.872 2.062; H -1.130 -1.142 2.505; H -1.328 -2.895 2.884; H -2.383 -1.651 3.624; H -2.495 -4.069 1.118; H -2.083 -2.565 0.106; H -3.800 -3.203 0.145"}}, "rates": {"method": "Transition-state theory for this one path, with no tunnelling or recrossing. It's capped where the step or its reverse would outrun the collisions of hard spheres 5 Å across. It's the forward rate alone, in the high-pressure limit, so a small molecule at a reactor's pressure can be far slower, and a surface far faster. The rates aren't checked against measurements, and an error of 10 kJ/mol changes one 8-fold at 300 °C. The methods share their entropies, whose error can be tenfold too, and isn't in the spread.", "200 °C": {"log10_of_the_rate_per_s": {"ωB97M-V": -11.3, "PBE0-D3(BJ)": -10.3, "r²SCAN-D4": -8.2, "ωB97M(2)": -11.7}, "spread_across_methods_in_powers_of_ten": 3.4, "in_ωB97M-V": {"set_by": "the saddle", "ΔH_kJ_per_mol": 229, "log10_of_the_prefactor_of_exp(−ΔH/RT)_per_s": 14.0}}, "300 °C": {"log10_of_the_rate_per_s": {"ωB97M-V": -6.8, "PBE0-D3(BJ)": -6.0, "r²SCAN-D4": -4.3, "ωB97M(2)": -7.1}, "spread_across_methods_in_powers_of_ten": 2.8, "in_ωB97M-V": {"set_by": "the saddle", "ΔH_kJ_per_mol": 229, "log10_of_the_prefactor_of_exp(−ΔH/RT)_per_s": 14.1}}, "400 °C": {"log10_of_the_rate_per_s": {"ωB97M-V": -3.7, "PBE0-D3(BJ)": -3.0, "r²SCAN-D4": -1.5, "ωB97M(2)": -3.9}, "spread_across_methods_in_powers_of_ten": 2.4, "in_ωB97M-V": {"set_by": "the saddle", "ΔH_kJ_per_mol": 229, "log10_of_the_prefactor_of_exp(−ΔH/RT)_per_s": 14.1}}}, "species": [{"species": "Mo(NtBu)2(OtBu)2", "name": "bis(tert-butoxo)bis(tert-butylimido)molybdenum", "formula": "C16H36MoN2O2", "spin": "singlet", "starts_relaxed": {"by the learned potential": 52, "by DFT, until clearly higher": 2}, "in_PBE0-D3(BJ)": {"bonds_to_the_centre": [{"ligand": "NtBu", "count": 2, "distances_Å": {"Mo–N": 1.73}, "bond_order": 1.82, "relaxed_force_constant_N_per_m": 671, "ligand's_intrinsic_charge_e": -0.39}, {"ligand": "OtBu", "count": 2, "distances_Å": {"Mo–O": 1.883}, "bond_order": 0.81, "relaxed_force_constant_N_per_m": 354, "ligand's_intrinsic_charge_e": -0.38}], "angles_degrees": {"N–Mo–N": [109], "N–Mo–O": [109, 110], "O–Mo–O": [110]}, "centre's_charge_e": {"intrinsic": 1.54, "Bader": 2.46}, "dipole_moment_D": 1.73, "highest_filled_level_eV": -6.29, "orbital_gap_eV": 5.62, "zero_point_energy_kJ_per_mol": 1325.5, "entropy_at_298_K_J_per_mol_K": 752, "strongest_harmonic_infrared_bands_[cm⁻¹,km/mol]": [[1006, 711], [1210, 410], [1277, 414], [3048, 178], [3136, 364]], "atoms_Å": "Mo 0.000 0.000 0.000; C -1.356 2.215 2.927; C 0.071 1.931 2.464; C 0.923 1.470 3.646; C 0.681 3.186 1.842; N 0.055 0.878 1.490; H -1.800 1.321 3.368; H -1.977 2.526 2.085; H -1.364 3.008 3.677; H 0.963 2.244 4.417; H 1.939 1.251 3.317; H 0.504 0.563 4.084; H 0.729 3.992 2.577; H 1.691 2.980 1.485; H 0.082 3.523 0.996; C -1.709 1.606 -3.289; C -1.126 2.146 -1.982; C -0.040 3.177 -2.281; C -2.234 2.777 -1.141; N -0.552 1.046 -1.263; H -0.927 1.137 -3.887; H -2.473 0.857 -3.080; H -2.158 2.413 -3.872; H -0.456 4.019 -2.838; H 0.757 2.732 -2.879; H 0.395 3.554 -1.355; H -1.829 3.164 -0.206; H -2.703 3.601 -1.683; H -2.998 2.036 -0.904; C 3.939 -1.241 -0.927; C 2.833 -0.238 -1.213; C 3.266 1.166 -0.816; C 2.425 -0.286 -2.677; O 1.730 -0.622 -0.407; H 4.209 -1.214 0.130; H 4.828 -1.017 -1.521; H 3.604 -2.250 -1.171; H 3.509 1.196 0.247; H 4.145 1.477 -1.384; H 2.460 1.877 -1.008; H 1.581 0.383 -2.854; H 2.124 -1.298 -2.951; H 3.253 0.017 -3.321; C -3.371 -0.757 0.879; C -2.295 -1.828 0.975; C -1.825 -1.996 2.411; C -2.801 -3.148 0.414; O -1.196 -1.446 0.163; H -2.995 0.192 1.267; H -3.665 -0.613 -0.162; H -4.255 -1.039 1.454; H -1.396 -1.062 2.777; H -1.058 -2.771 2.468; H -2.655 -2.280 3.061; H -2.008 -3.897 0.444; H -3.116 -3.020 -0.623; H -3.649 -3.515 0.995"}}, {"species": "Mo(NtBu)2(OH)(OtBu)", "name": "(tert-butoxo)bis(tert-butylimido)(hydroxo)molybdenum", "formula": "C12H28MoN2O2", "spin": "singlet", "starts_relaxed": {"by the learned potential": 48, "by DFT, until clearly higher": 2}, "in_PBE0-D3(BJ)": {"bonds_to_the_centre": [{"ligand": "NtBu", "count": 2, "distances_Å": {"Mo–N": 1.728}, "bond_order": 1.84, "relaxed_force_constant_N_per_m": 679, "ligand's_intrinsic_charge_e": -0.37}, {"ligand": "OH", "count": 1, "distances_Å": {"Mo–O": 1.913}, "bond_order": 0.8, "relaxed_force_constant_N_per_m": 347, "ligand's_intrinsic_charge_e": -0.42}, {"ligand": "OtBu", "count": 1, "distances_Å": {"Mo–O": 1.884}, "bond_order": 0.82, "relaxed_force_constant_N_per_m": 358, "ligand's_intrinsic_charge_e": -0.38}], "angles_degrees": {"N–Mo–N": [111], "N–Mo–O": [107, 109, 110], "O–Mo–O": [113]}, "centre's_charge_e": {"intrinsic": 1.55, "Bader": 2.45}, "dipole_moment_D": 1.74, "highest_filled_level_eV": -6.6, "orbital_gap_eV": 5.92, "zero_point_energy_kJ_per_mol": 1030.9, "entropy_at_298_K_J_per_mol_K": 662, "strongest_harmonic_infrared_bands_[cm⁻¹,km/mol]": [[665, 257], [998, 333], [1210, 194], [1276, 418], [3138, 213]], "atoms_Å": "Mo 0.000 0.000 0.000; C -0.762 2.359 2.877; C 0.593 2.120 2.214; C 1.640 1.779 3.274; C 1.029 3.354 1.428; N 0.476 0.994 1.331; H -1.077 1.469 3.423; H -1.519 2.586 2.126; H -0.702 3.196 3.577; H 1.751 2.605 3.980; H 1.344 0.885 3.825; H 2.608 1.590 2.807; H 0.291 3.602 0.665; H 1.984 3.171 0.933; H 1.141 4.212 2.094; C -2.460 1.334 -2.940; C -1.571 1.962 -1.868; C -0.498 2.831 -2.522; C -2.417 2.796 -0.910; N -0.918 0.900 -1.154; H -1.864 0.718 -3.614; H -3.225 0.703 -2.484; H -2.958 2.111 -3.525; H 0.120 2.230 -3.190; H -0.960 3.635 -3.099; H 0.148 3.273 -1.763; H -2.935 3.590 -1.452; H -3.164 2.173 -0.414; H -1.791 3.253 -0.144; O 1.570 -0.619 -0.901; H 2.396 -0.587 -0.417; C -2.151 -2.495 -1.138; C -2.250 -2.056 0.316; C -3.414 -1.098 0.513; C -2.384 -3.261 1.233; O -1.047 -1.400 0.702; H -2.031 -1.627 -1.789; H -1.291 -3.153 -1.275; H -3.050 -3.032 -1.443; H -3.290 -0.223 -0.126; H -4.361 -1.580 0.261; H -3.457 -0.766 1.552; H -3.293 -3.822 1.005; H -2.424 -2.938 2.274; H -1.526 -3.924 1.111"}}, {"species": "Me2C=CH2", "name": "isobutene", "formula": "C4H8", "smiles": "C=C(C)C", "spin": "singlet"}], "run_times": ["search over shapes, conformers and spins, with the learned potential OrbMol-v2, 3 runs (12 to 57 atoms): 18 to 1,124 s each on 4 vCPUs (AMD EPYC, Intel Xeon).", "PBE0-D3(BJ) relaxations and vibrations, in the DFT code (57 atoms): 1,260 s on 32 vCPUs (AMD EPYC).", "single points in four functionals, with PBE0's charges and bond orders, in the DFT code, 3 runs (57 atoms): 409 to 492 s each on 32 vCPUs (AMD EPYC).", "PBE0-D3(BJ) relaxations and vibrations, in the DFT code (45 atoms): 1,003 s on 16 vCPUs (AMD EPYC).", "single points in four functionals, with PBE0's charges and bond orders, in the DFT code (45 atoms): 413 s on 16 vCPUs (AMD EPYC).", "PBE0-D3(BJ) relaxations and vibrations, in the DFT code (12 atoms): 16 s on 4 vCPUs (AMD EPYC).", "single points in four functionals, with PBE0's charges and bond orders, in the DFT code (12 atoms): 53 s on 4 vCPUs (AMD EPYC).", "PBE0 single points without and with spin–orbit coupling, in the DFT code, 4 runs (45 to 57 atoms): 59 to 83 s each on 16 vCPUs (AMD EPYC).", "PBE0 single points without and with spin–orbit coupling, in the DFT code (12 atoms): 4 s on 4 vCPUs (AMD EPYC).", "search for the saddle point, with the learned potential OrbMol-v2 (57 atoms): 3,476 s on 4 vCPUs (AMD EPYC).", "PBE0-D3(BJ) saddle search and vibrations, in the DFT code (57 atoms): 1,984 s on 32 vCPUs (AMD EPYC).", "ωB97M-V saddle search, relaxations and vibrations, in the DFT code (57 atoms): 118 s on one H200."]}